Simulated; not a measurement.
{"title": "Selective deposition: binding and first reactions of SnCl₄ [tin tetrachloride] on Si(100)-(2×1), with one H on each dimer atom", "notation": "A star marks what is bound to the surface.", "series": [{"series": "Selective deposition: SnCl₄ [tin tetrachloride] on each surface", "what_changes": "the surface"}, {"series": "Selective deposition: each precursor on Si(100)-(2×1), with one H on each dimer atom", "what_changes": "the precursor"}], "method": {"slab": "The slab was cut from the bulk crystal, with 7 atomic layers and an H-capped back. The lowest 2 layers and their H are held. For this record DFT relaxed all but the 32 held atoms of the slab's 80 (Si₅₆H₂₄), in a periodic cell of 10.87 by 10.87 Å at 90° (1.18 nm²) that is 30 Å high.", "dft": "Plane-wave PAW DFT, with a cutoff of 510 eV (around which the plane waves fade out), a 2×2 mesh of k-points shifted from Γ by 0.5 and 0.5 of a step, Gaussian smearing of 0.01 eV and a dipole correction. Each gas is one molecule in a box, at the same cutoff. Structures were converged on r²SCAN+rVV10's own forces, to 0.03 eV/Å unless a doubt says otherwise, by our optimiser, in which a learned potential only chooses the next point. Each energy is then a single point with a search for lower electronic states, magnetic ones included. The values in HSE06-D3(BJ), optB88-vdW, rev-vdW-DF2 and ωB97M-V are such single points on r²SCAN+rVV10's structures, and not those methods' own minima or saddles. ωB97M-V was run only where r²SCAN+rVV10 gives the slab a gap of over 1.2 eV in all the states concerned.", "search_for_poses": "Poses of the whole molecule were proposed by the learned potential PET-MAD-S 1.6.0 and another learned potential, from 208 starts and by brief heating. DFT relaxed 6 of the lowest. The bound state is the lowest that stayed whole, of those and of the reactions' own starts, and a lower one may exist.", "search_for_reactions": "The sorts of reaction were chosen by rule, from the molecule's groups and the face's sites. Each was searched with the potential PET-MAD (PET-MAD-S 1.6, learned from r²SCAN without spin), with D3(BJ) added, from many docked starts at a few sites of each kind and from the lowest poses, by climbing from half-made bonds and by driving them. A second search with a learned potential proposed further paths. DFT followed the likeliest paths of the likeliest sorts, going by their tops and by how firmly their products are held. A product is its own path's, where one was joined, and a lower one may lie at another site. A saddle has a negative curvature in DFT, and was followed down on both sides. No barrier was searched for between the gas, the bound state and a path's own start. A lower path, or another reaction altogether, may exist.", "warnings": "The optimiser's points go through the program's interface for dynamics, which can warn of a trajectory's energy whenever the search jumps to an unrelated structure. A real change of electronic state at a given structure shows against its single point, and is then listed as a doubt.", "states": "All of these are r²SCAN+rVV10's, unless a key names another method. An atom's number is its place in the cell, and a bonded neighbour is any atom within about 1.3 times the sum of the covalent radii, which at a saddle can be a mere contact. Energies count from the surface before the step, with any arriving gas far away. An imaginary wavenumber is from DFT's curvature along a direction that the optimiser's model gave, so its size is a lower limit. Bader's charges are left out where their basins were doubtful, and on a slab with covalent bonds between like atoms, where their signs can mislead. Löwdin's are on another scale, and are too positive by the electrons that their orbitals miss, as their mean shows. A slab's gap and edges are those of the whole thin slab at its k-points, surface states and underside included, so they aren't the material's own. Those points omit Γ, so they can overstate even the slab's gap, and serve only to compare states. Where a molecule has no bound empty level, its LUMO is a state of its box. The dipole is the whole cell's, and is positive where its positive end is on top. Lists of vibrations hold the other atoms still, and so can give a smaller imaginary one. Positions are those of the molecule and the atoms that hold it, with the vacuum along +z."}, "known_errors": ["This method's transition states missed our check against measurements: r²SCAN+rVV10 put 18 of 19, mostly of small molecules on silicon and metals, lower against the gas than experiments do, and was off by 0.38 eV on average (76% of their mean size, or 3.7 decades in a rate at 250 °C), and rev-vdW-DF2 by 0.30 eV (59%). A second check judged r²SCAN+rVV10's mean errors by pass marks that we fixed beforehand. Its measurements are mostly of small molecules, and its desorptions mostly of weakly bound ones, near 200 K. The 55 free-energy barriers to desorption from metals were 22% off, mostly too high, which passes, but is no better than guessing one value for all (rev-vdW-DF2 was 30% off, mostly too low, and misses). Without Au and Ag r²SCAN+rVV10's error is 32%, which would miss. The 31 on bare oxides and graphite were 18% off, which passes (rev-vdW-DF2 was 29% off, and misses). The 20 prefactors of desorption were 1.5 decades off, mostly too high, which only just passes, but is no better than guessing one value for all. The 16 free-energy barriers to a first reaction on metals were 26% off, mostly too low, which misses (rev-vdW-DF2 was 26% off, mostly too low, and misses). The 14 free-energy barriers to a layer's decomposition on metals were 51% off, mostly too high, which misses, and is no better than guessing one value for all (rev-vdW-DF2 was 50% off, and misses). The worst was four times too high, in a perfect layer that left its fragments no free site, and 3 more layers gave no value. The 10 chances that a precursor reacts at a collision were 4.2 decades off, too high in 8, which misses, and is no better than guessing one value for all (rev-vdW-DF2 was 4.0 decades off, too high in 8, and misses). About half of those references are our estimates from the dose that saturates a face, whereas the calculation is for its best site. The 12 chances that H₂ or CH₄ reacts at a collision with a metal were 1.6 decades off, too high in 12, which passes (rev-vdW-DF2 was 1.0 decades off, too high in 10, and passes). The 43 full layers' densities were 27% off, which misses. On metals the outcome was right for 42 of 43 molecules that react on heating, and 18 of 27 that leave whole, which misses. Another 5 of its slowest cases hadn't ended. No rate was checked for a precursor of Mo, Ru or Hf, on a native oxide, or for any precursor on a layer.", "In r²SCAN+rVV10, 39 bound states moved by 0.02 eV on average (1% of the binding), and by 0.2 eV at most. The tops of 34 fastest reactions moved by 0.11 eV (11% of the barrier): four were lower by 0.1 to 0.5 eV, and three were higher, the worst by 0.8 and 1.2 eV. Once a slower reaction's top fell by 0.5 eV, which made it the fastest. Both searches share their potentials and their rules for sites, so they can miss the same path.", "Outside the rates, energies are electronic ones, extrapolated to no smearing, with no zero-point, thermal or entropy terms and no spin–orbit coupling. They hold for this slab and coverage, and the slab's size wasn't varied for this case.", "The face is one ideal slab, without steps, defects or impurities other than any that its description names, and it carries one such molecule in each cell.", "These are calculated steps on ideal slabs, and no forecast of whether or where a film grows, even where the methods agree. A rule that we built on such steps called 22 of 50 published cases of selective deposition rightly (44%), where always saying “no selectivity” gets 25.", "Our H-terminated Si(100) is taken to keep all its H, but a dimer's loss of H₂ costs only 2.2 eV on average in r²SCAN+rVV10. So a hot face has some bare dimers, whose reactions are left out, and can outweigh those that are given."], "doubts": ["This is the flat monohydride, whereas a wafer that was last cleaned in HF is rougher and richer in H."], "binding": {"value": {"quantity": "adsorption energy, which is negative where it binds. With its sign turned it's the barrier to desorption, if none lies in the way of adsorption", "eV": {"r²SCAN+rVV10": -0.38, "HSE06-D3(BJ)": -0.57, "optB88-vdW": -0.5, "rev-vdW-DF2": -0.36, "ωB97M-V": -0.51}, "agreement": "The slab's 5 methods with dispersion agree on the sign, and span 0.21 eV, or 55% of r²SCAN+rVV10's value."}, "relaxed_poses_above_the_lowest_in_r²SCAN+rVV10_eV": "0.00 (it reacted), 0.01 (it reacted), 0.50, 0.50, 0.50, 0.52. These are the relaxations' own energies, before any search for a lower magnetic state.", "held_by": "no bond or hydrogen bond, going by distances", "shortest_distances_Å": {"its Sn to the face's H": 3.02}, "states": {"the surface alone": {"bonded_neighbours_Å": {"H73": "Si49 1.49", "H78": "Si54 1.49"}, "loewdin_charges_e": {"H73": -0.04, "H78": -0.04, "mean of all atoms": 0.04}, "gap_eV": {"r²SCAN+rVV10": 1.69, "HSE06-D3(BJ)": 2.12}, "band_edges_from_the_vacuum_eV": {"r²SCAN+rVV10": {"highest_filled": -5.24, "lowest_empty": -3.56}, "HSE06-D3(BJ)": {"highest_filled": -5.49, "lowest_empty": -3.37}}, "dipole_e_Å": 0.04}, "the free molecule": {"bonded_neighbours_Å": {"Sn81": "Cl85 2.30, Cl83 2.30, Cl84 2.30, Cl82 2.30"}, "loewdin_charges_e": {"Sn81": 1.33, "mean of all atoms": 0.05}, "homo_lumo_gap_eV": {"r²SCAN+rVV10": 4.75, "HSE06-D3(BJ)": 5.72}}, "the bound molecule": {"bonded_neighbours_Å": {"H73": "Si49 1.49", "H78": "Si54 1.49", "Sn81": "Cl83 2.30, Cl84 2.30, Cl82 2.30, Cl85 2.30"}, "loewdin_charges_e": {"H73": -0.08, "H78": -0.08, "Sn81": 1.3, "mean of all atoms": 0.04}, "gap_eV": {"r²SCAN+rVV10": 1.3, "HSE06-D3(BJ)": 1.85}, "dipole_e_Å": -0.02}}, "vibrations": {"method": "r²SCAN+rVV10, harmonic, with imaginary wavenumbers written as negative", "moving_atoms": "Cl4Sn", "zero_point_energy_less_the_reactants_eV": 0.01, "wavenumbers_per_cm": [394, 392, 392, 355, 124, 119, 119, 106, 95, 50, 48, 42, 22, 19, 4]}, "positions_Å": "Si49 3.25 4.90 14.94; Si54 -0.54 8.69 14.94; H73 2.93 5.23 16.36; H78 -0.21 8.36 16.36; Sn81 1.37 6.78 18.44; Cl82 2.72 8.17 17.18; Cl83 2.72 5.44 19.73; Cl84 0.06 8.10 19.78; Cl85 -0.01 5.43 17.18"}, "reactions": [{"sort": "a swap of its Cl for the hydrogen of the face's Si–H", "equation": "Si–H* + SnCl₄ → Si–Cl* + SnHCl₃", "reacting_bonds": {"where_the_path's_search_began": "at a SiH bonded to three Si", "bonds_to_form": ["Si55–Cl83", "Sn81–H79"], "bonds_to_break": ["Si55–H79"], "bonds_free_to_break_or_stay": ["Sn81–Cl83"]}, "outcome": "One saddle was found on the path.", "clusters": "A value “on a cluster” is the slab's in HSE06-D3(BJ), plus the named method's less HSE06-D3(BJ)'s on H10Cl4Si4Sn, which is cut from each structure around the reacting atoms, with H on its 8 cut bonds. A gas is its own cluster. Those runs are the DFT code's, all-electron and scalar-relativistic, with the functionals in x2c-TZVPPall with added diffuse functions, and with no counterpoise correction. CCSD(T) is on restricted Hartree–Fock orbitals, with a frozen core and frozen natural orbitals, in x2c-TZVPPall, and MP2 adds the step to x2c-QZVPPall with diffuse functions, without extrapolating. Whatever the cluster leaves out, such as most of a molecule's binding by dispersion, stays the hybrid's. As a test of the cut, the change from r²SCAN+rVV10 to HSE06-D3(BJ) in the barrier differs by 0.03 eV between cluster and slab, or 3% of that value.", "values": [{"quantity": "barrier, from the bound molecule to the highest saddle", "eV": {"r²SCAN+rVV10": 1.01, "HSE06-D3(BJ)": 1.04, "optB88-vdW": 0.92, "rev-vdW-DF2": 0.89}, "agreement": "The slab's 4 methods with dispersion span 0.15 eV, or 15% of r²SCAN+rVV10's value."}, {"quantity": "energy of the highest saddle, from the reactants apart", "eV": {"r²SCAN+rVV10": 0.63, "CCSD(T) on a cluster": 0.75, "HSE06-D3(BJ)": 0.47, "optB88-vdW": 0.41, "rev-vdW-DF2": 0.53, "ωB97M-V on a cluster": 0.68}, "agreement": "The slab's 4 methods with dispersion agree on the sign, and span 0.22 eV, or 35% of r²SCAN+rVV10's value."}, {"quantity": "reaction energy with all the products on the surface, from the reactants apart", "eV": {"r²SCAN+rVV10": -0.49, "CCSD(T) on a cluster": -0.6, "HSE06-D3(BJ)": -0.7, "optB88-vdW": -0.61, "rev-vdW-DF2": -0.5, "ωB97M-V on a cluster": -0.68}, "agreement": "The slab's 4 methods with dispersion agree on the sign, and span 0.21 eV, or 43% of r²SCAN+rVV10's value."}, {"quantity": "reaction energy with the by-product in the gas, from the reactants apart", "eV": {"r²SCAN+rVV10": -0.19, "CCSD(T) on a cluster": -0.21, "HSE06-D3(BJ)": -0.26, "optB88-vdW": -0.24, "rev-vdW-DF2": -0.24, "ωB97M-V on a cluster": -0.27}, "agreement": "The slab's 4 methods with dispersion agree on the sign, and span 0.07 eV, or 37% of r²SCAN+rVV10's value."}, {"quantity": "desorption energy of the by-product, which includes the surface's relaxation afterwards, with no barrier searched for", "eV": {"r²SCAN+rVV10": 0.3, "CCSD(T) on a cluster": 0.39, "HSE06-D3(BJ)": 0.43, "optB88-vdW": 0.37, "rev-vdW-DF2": 0.26, "ωB97M-V on a cluster": 0.41}, "agreement": "The slab's 4 methods with dispersion agree on the sign, and span 0.17 eV, or 57% of r²SCAN+rVV10's value."}], "states": [{"state": "the path's start", "is": "a minimum", "energy_eV": -0.38, "lengths_Å": {"Si55–Cl83": 4.06, "Sn81–H79": 2.86, "Si55–H79": 1.49, "Sn81–Cl83": 2.3}, "bonded_neighbours_Å": {"Si55": "H79 1.49, Si42 2.35, Si47 2.35, Si54 2.40", "H79": "Si55 1.49", "Sn81": "Cl84 2.30, Cl82 2.30, Cl85 2.30, Cl83 2.30", "Cl83": "Sn81 2.30"}, "loewdin_charges_e": {"Si55": 0.17, "H79": -0.09, "Sn81": 1.31, "Cl83": -0.26, "mean of all atoms": 0.04}, "gap_eV": {"r²SCAN+rVV10": 1.3, "HSE06-D3(BJ)": 1.85}, "dipole_e_Å": -0.03}, {"state": "the saddle", "is": "a saddle", "energy_eV": 0.63, "lengths_Å": {"Si55–Cl83": 2.62, "Sn81–H79": 1.87, "Si55–H79": 1.69, "Sn81–Cl83": 2.57}, "angles_deg": {"H79–Si55–Cl83": 72, "Sn81–Cl83–Si55": 79, "Si55–H79–Sn81": 136, "Cl83–Sn81–H79": 71}, "imaginary_wavenumber_per_cm": 125, "bonded_neighbours_Å": {"Si55": "H79 1.69, Si42 2.34, Si47 2.36, Si54 2.44, Cl83 2.62", "H79": "Si55 1.69, Sn81 1.87", "Sn81": "H79 1.87, Cl82 2.31, Cl85 2.32, Cl84 2.36, Cl83 2.57", "Cl83": "Sn81 2.57, Si55 2.62"}, "loewdin_charges_e": {"Si55": 0.3, "H79": -0.13, "Sn81": 1.23, "Cl83": -0.34, "mean of all atoms": 0.04}, "gap_eV": {"r²SCAN+rVV10": 1.1, "HSE06-D3(BJ)": 1.55}, "dipole_e_Å": -0.5}, {"state": "the path's end", "is": "a minimum", "energy_eV": -0.49, "lengths_Å": {"Si55–Cl83": 2.09, "Sn81–H79": 1.7, "Si55–H79": 3.21, "Sn81–Cl83": 3.49}, "bonded_neighbours_Å": {"Si55": "Cl83 2.09, Si47 2.35, Si42 2.36, Si54 2.42", "H79": "Sn81 1.70", "Sn81": "H79 1.70, Cl82 2.31, Cl85 2.31, Cl84 2.32", "Cl83": "Si55 2.09"}, "loewdin_charges_e": {"Si55": 0.35, "H79": -0.11, "Sn81": 1.18, "Cl83": -0.23, "mean of all atoms": 0.04}, "gap_eV": {"r²SCAN+rVV10": 1.65, "HSE06-D3(BJ)": 2.09}, "dipole_e_Å": -0.52}, {"state": "the surface after the step", "is": "a minimum", "lengths_Å": {"Si55–Cl83": 2.08}, "bonded_neighbours_Å": {"Si55": "Cl83 2.08, Si42 2.35, Si47 2.35, Si54 2.41", "Cl83": "Si55 2.08"}, "loewdin_charges_e": {"Si55": 0.37, "Cl83": -0.25, "mean of all atoms": 0.04}, "gap_eV": {"r²SCAN+rVV10": 1.67, "HSE06-D3(BJ)": 2.1}, "band_edges_from_the_vacuum_eV": {"r²SCAN+rVV10": {"highest_filled": -5.45, "lowest_empty": -3.78}, "HSE06-D3(BJ)": {"highest_filled": -5.7, "lowest_empty": -3.61}}, "dipole_e_Å": -0.1}, {"state": "the leaving gas", "is": "a molecule of SnHCl₃", "lengths_Å": {"Sn81–H79": 1.7}, "bonded_neighbours_Å": {"H79": "Sn81 1.70", "Sn81": "H79 1.70, Cl84 2.31, Cl85 2.31, Cl82 2.31"}, "loewdin_charges_e": {"H79": -0.08, "Sn81": 1.22, "mean of all atoms": 0.05}, "homo_lumo_gap_eV": {"r²SCAN+rVV10": 5.34, "HSE06-D3(BJ)": 6.28}}], "vibrations_at_its_top": {"method": "r²SCAN+rVV10, harmonic, with imaginary wavenumbers written as negative", "moving_atoms": "HCl4SiSn", "zero_point_energy_less_the_reactants_eV": -0.02, "wavenumbers_per_cm": [1430, 1117, 499, 383, 375, 354, 336, 324, 250, 208, 148, 132, 122, 104, 79, 57, 37, 32, 27, 16, -109]}, "positions_Å": {"the saddle": "Si42 6.84 9.42 13.71; Si47 9.62 12.16 13.69; Si54 10.41 8.64 14.91; Si55 8.66 10.35 14.85; H79 8.41 9.78 16.42; Sn81 7.48 10.36 17.94; Cl82 8.75 11.54 19.47; Cl83 7.53 12.27 16.23; Cl84 7.75 8.13 18.67; Cl85 5.18 10.60 18.18", "the surface after the step": "Si42 6.86 9.43 13.72; Si47 9.59 12.16 13.71; Si54 10.37 8.66 14.94; Si55 8.66 10.36 14.91; Cl83 8.12 10.91 16.84"}}, {"sort": "exchange of its Cl with the face's Si–H", "equation": "Si–H* + SnCl₄ → Si–SnCl₃* + HCl", "outcome": "DFT's search first gave no path. All the structures that it had calculated, on any proposed path, were then linked to their near neighbours. The top that is given is the highest structure on the lowest such chain from the whole molecule to a product of this sort, perhaps at another site. That product is the one given on the surface. Any doubts or notes on a saddle or a path are the first search's. The by-product was then taken away and the rest relaxed by DFT, with no saddle for its leaving searched for.", "doubts": ["Its top is the highest structure on the lowest way through all that DFT's search calculated, and may be no true saddle."], "values": [{"quantity": "barrier, from the bound molecule to the approximate top", "eV": {"r²SCAN+rVV10": 1.16, "HSE06-D3(BJ)": 1.19, "optB88-vdW": 1.08, "rev-vdW-DF2": 1.05, "ωB97M-V": 1.43}, "agreement": "The slab's 5 methods with dispersion span 0.38 eV, or 33% of r²SCAN+rVV10's value."}, {"quantity": "energy of the approximate top, from the reactants apart", "eV": {"r²SCAN+rVV10": 0.78, "HSE06-D3(BJ)": 0.62, "optB88-vdW": 0.58, "rev-vdW-DF2": 0.69, "ωB97M-V": 0.92}, "agreement": "The slab's 5 methods with dispersion agree on the sign, and span 0.34 eV, or 44% of r²SCAN+rVV10's value."}, {"quantity": "reaction energy with all the products on the surface, from the reactants apart", "eV": {"r²SCAN+rVV10": -0.57, "HSE06-D3(BJ)": -0.89, "optB88-vdW": -0.76, "rev-vdW-DF2": -0.64, "ωB97M-V": -0.65}, "agreement": "The slab's 5 methods with dispersion agree on the sign, and span 0.32 eV, or 56% of r²SCAN+rVV10's value."}, {"quantity": "reaction energy with the by-product in the gas, from the reactants apart", "eV": {"r²SCAN+rVV10": -0.29, "HSE06-D3(BJ)": -0.61, "optB88-vdW": -0.46, "rev-vdW-DF2": -0.39, "ωB97M-V": -0.38}, "agreement": "The slab's 5 methods with dispersion agree on the sign, and span 0.32 eV, or 110% of r²SCAN+rVV10's value."}, {"quantity": "desorption energy of the by-product, which includes the surface's relaxation afterwards, with no barrier searched for", "eV": {"r²SCAN+rVV10": 0.27, "HSE06-D3(BJ)": 0.27, "optB88-vdW": 0.3, "rev-vdW-DF2": 0.25, "ωB97M-V": 0.27}, "agreement": "The slab's 5 methods with dispersion agree on the sign, and span 0.05 eV, or 19% of r²SCAN+rVV10's value."}], "states": [{"state": "the approximate top", "lengths_Å": {"H75–Cl84": 2.68, "Sn81–Si51": 2.76, "Si51–H75": 1.54, "Sn81–Cl84": 2.44}, "bonded_neighbours_Å": {"Si51": "H75 1.54, Si46 2.32, Si43 2.37, Si56 2.57, Sn81 2.76", "H75": "Si51 1.54", "Sn81": "Cl83 2.32, Cl82 2.35, Cl84 2.44, Cl85 2.46, Si51 2.76", "Cl84": "Sn81 2.44"}, "loewdin_charges_e": {"Si51": 0.08, "H75": 0.05, "Sn81": 1.12, "Cl84": -0.39, "mean of all atoms": 0.04}, "gap_eV": {"r²SCAN+rVV10": 1.47, "HSE06-D3(BJ)": 1.91}, "dipole_e_Å": -0.75}, {"state": "the products together on the surface", "bonded_neighbours_Å": {"Si51": "Si46 2.35, Si43 2.35, Si56 2.41, Sn81 2.58", "H75": "Cl84 1.30", "Sn81": "Cl82 2.34, Cl85 2.35, Cl83 2.36, Si51 2.58", "Cl84": "H75 1.30"}, "loewdin_charges_e": {"Si51": -0.03, "H75": 0.26, "Sn81": 1.0, "Cl84": -0.2, "mean of all atoms": 0.04}, "gap_eV": {"r²SCAN+rVV10": 1.66, "HSE06-D3(BJ)": 2.09}, "dipole_e_Å": -0.43}, {"state": "the product without its by-product", "bonded_neighbours_Å": {"Si51": "Si43 2.35, Si46 2.35, Si56 2.41, Sn81 2.58", "Sn81": "Cl83 2.33, Cl82 2.35, Cl85 2.35, Si51 2.58"}, "loewdin_charges_e": {"Si51": -0.04, "Sn81": 1.02, "mean of all atoms": 0.04}, "gap_eV": {"r²SCAN+rVV10": 1.66, "HSE06-D3(BJ)": 2.1}, "dipole_e_Å": -0.5}]}, {"sort": "scission of its Sn–Cl bond", "equation": "SnCl₄ → SnCl₃* + Cl*, opening one of the face's Si–Si bonds", "reacting_bonds": {"where_the_path's_search_began": "with the molecule's Sn brought to a SiH bonded to three Si, and its Cl to a SiH bonded to three Si, across the bond between those", "bonds_to_form": ["Sn81–Si49", "Cl84–Si52"], "bonds_to_break": ["Sn81–Cl84", "Si49–Si52"]}, "outcome": "Two saddles were found on the path.", "doubts": ["Some of these results are doubtful; see the notes after them."], "values": [{"quantity": "barrier, from the bound molecule to the highest saddle", "eV": {"r²SCAN+rVV10": 1.36, "HSE06-D3(BJ)": 1.3, "optB88-vdW": 1.15, "rev-vdW-DF2": 1.13, "ωB97M-V": 1.48}, "agreement": "The slab's 5 methods with dispersion span 0.35 eV, or 26% of r²SCAN+rVV10's value."}, {"quantity": "energy of the highest saddle, from the reactants apart", "eV": {"r²SCAN+rVV10": 0.98, "HSE06-D3(BJ)": 0.73, "optB88-vdW": 0.64, "rev-vdW-DF2": 0.77, "ωB97M-V": 0.98}, "agreement": "The slab's 5 methods with dispersion agree on the sign, and span 0.34 eV, or 35% of r²SCAN+rVV10's value."}, {"quantity": "reaction energy with all the products on the surface, from the reactants apart", "eV": {"r²SCAN+rVV10": -0.91, "HSE06-D3(BJ)": -1.18, "optB88-vdW": -1.15, "rev-vdW-DF2": -0.96, "ωB97M-V": -1.07}, "agreement": "The slab's 5 methods with dispersion agree on the sign, and span 0.27 eV, or 30% of r²SCAN+rVV10's value."}], "notes": ["In the potential, 2 of the 11 paths that were found reached the product with no saddle."], "states": [{"state": "saddle 2", "is": "a saddle", "energy_eV": 0.98, "lengths_Å": {"Sn81–Si49": 2.6, "Cl84–Si52": 2.25, "Sn81–Cl84": 3.39, "Si49–Si52": 2.53}, "angles_deg": {"Cl84–Sn81–Si49": 60, "Si52–Si49–Sn81": 114, "Sn81–Cl84–Si52": 97, "Si49–Si52–Cl84": 80}, "imaginary_wavenumber_per_cm": 75, "bonded_neighbours_Å": {"Si49": "H73 1.67, Si41 2.32, Si52 2.53, Sn81 2.60", "Si52": "H76 1.50, Cl84 2.25, Si43 2.36, Si44 2.45, Si49 2.53", "Sn81": "Cl83 2.31, Cl82 2.35, Cl85 2.36, Si49 2.60", "Cl84": "Si52 2.25"}, "loewdin_charges_e": {"Si49": 0.13, "Si52": 0.38, "Sn81": 1.02, "Cl84": -0.33, "mean of all atoms": 0.04}, "gap_eV": {"r²SCAN+rVV10": 1.26, "HSE06-D3(BJ)": 1.7}, "dipole_e_Å": -0.7, "other_bonds_since_the_reactants": "Si48–H73 formed, and Si48–Si49 parted"}, {"state": "the path's end", "is": "a minimum", "energy_eV": -0.91, "lengths_Å": {"Sn81–Si49": 2.57, "Cl84–Si52": 2.08, "Sn81–Cl84": 3.58, "Si49–Si52": 4.42}, "bonded_neighbours_Å": {"Si49": "H73 1.50, Si48 2.34, Si41 2.34, Sn81 2.57", "Si52": "H76 1.49, Cl84 2.08, Si44 2.34, Si43 2.34", "Sn81": "Cl83 2.32, Cl85 2.35, Cl82 2.35, Si49 2.57", "Cl84": "Si52 2.08"}, "loewdin_charges_e": {"Si49": 0.08, "Si52": 0.48, "Sn81": 1.03, "Cl84": -0.23, "mean of all atoms": 0.04}, "gap_eV": {"r²SCAN+rVV10": 1.73, "HSE06-D3(BJ)": 2.16}, "dipole_e_Å": -0.59}], "notes_on_the_results": {"doubts": ["By intermediate 1, Si48–Si49 parted too. The energies include that."]}}, {"sort": "a reaction in which the face's Si–Si bond parts", "equation": "SnCl₄ → SnCl₃* + Cl*", "outcome": "All the structures that it had calculated, on any proposed path, were then linked to their near neighbours. The top that is given is the highest structure on the lowest such chain from the whole molecule to a product of this sort, perhaps at another site. That product lies at about -0.9 eV in r²SCAN+rVV10, but the products that are given are the first search's. Any doubts or notes on a saddle or a path are the first search's.", "doubts": ["Its top is the highest structure on the lowest way through all that DFT's search calculated, and may be no true saddle."], "values": [{"quantity": "barrier, from the bound molecule to the approximate top", "eV": {"r²SCAN+rVV10": 1.36, "HSE06-D3(BJ)": 1.3, "optB88-vdW": 1.15, "rev-vdW-DF2": 1.13}, "agreement": "The slab's 4 methods with dispersion span 0.23 eV, or 17% of r²SCAN+rVV10's value."}, {"quantity": "energy of the approximate top, from the reactants apart", "eV": {"r²SCAN+rVV10": 0.98, "HSE06-D3(BJ)": 0.73, "optB88-vdW": 0.64, "rev-vdW-DF2": 0.77}, "agreement": "The slab's 4 methods with dispersion agree on the sign, and span 0.34 eV, or 35% of r²SCAN+rVV10's value."}, {"quantity": "reaction energy with all the products on the surface, from the reactants apart", "eV": {"r²SCAN+rVV10": -0.88, "HSE06-D3(BJ)": -1.13, "optB88-vdW": -1.1, "rev-vdW-DF2": -0.91}, "agreement": "The slab's 4 methods with dispersion agree on the sign, and span 0.25 eV, or 28% of r²SCAN+rVV10's value."}], "notes": ["Where two minima follow each other on the path, the saddle between them wasn't located. They can differ in conformation or in bonding."], "states": [{"state": "the approximate top", "lengths_Å": {"Cl84–Si52": 2.25, "Si49–Si52": 2.53, "Sn81–Si49": 2.6, "Sn81–Cl84": 3.39}, "bonded_neighbours_Å": {"Si49": "H73 1.67, Si41 2.32, Si52 2.53, Sn81 2.60", "Si52": "H76 1.50, Cl84 2.25, Si43 2.36, Si44 2.45, Si49 2.53", "Sn81": "Cl83 2.31, Cl82 2.35, Cl85 2.36, Si49 2.60", "Cl84": "Si52 2.25"}, "loewdin_charges_e": {"Si49": 0.13, "Si52": 0.38, "Sn81": 1.02, "Cl84": -0.33, "mean of all atoms": 0.04}, "gap_eV": {"r²SCAN+rVV10": 1.26, "HSE06-D3(BJ)": 1.7}, "dipole_e_Å": -0.7}, {"state": "the path's end", "is": "a minimum", "energy_eV": -0.88, "lengths_Å": {"Cl84–Si52": 2.08, "Si49–Si52": 4.42, "Sn81–Si49": 2.59, "Sn81–Cl84": 3.3}, "bonded_neighbours_Å": {"Si49": "H73 1.50, Si41 2.34, Si48 2.36, Sn81 2.59", "Si52": "H76 1.49, Cl84 2.08, Si43 2.33, Si44 2.36", "Sn81": "Cl83 2.33, Cl85 2.33, Cl82 2.35, Si49 2.59", "Cl84": "Si52 2.08"}, "loewdin_charges_e": {"Si49": 0.07, "Si52": 0.48, "Sn81": 1.03, "Cl84": -0.21, "mean of all atoms": 0.04}, "gap_eV": {"r²SCAN+rVV10": 1.73, "HSE06-D3(BJ)": 2.17}, "dipole_e_Å": -0.66}]}], "rates": {"about": "Rates are by transition-state theory, from each named method's energies on r²SCAN+rVV10's structures, with a value for each temperature. The spread is the range of the methods' logarithms. rev-vdW-DF2 and optB88-vdW are close kin, so their agreement shows little. Gases are ideal, with their translation, rigid rotation, symmetry number and spin. Calculated vibrations are r²SCAN+rVV10's harmonic ones, of the whole molecule and of the surface's light atoms that it engages. A small imaginary one counts as real, and any under 50 cm⁻¹ is raised to that. Estimated vibrations come from a rule of ours, which turns a gas's rigid motions into soft vibrations and is fitted to calculated ones, so their prefactors are only typical ones. On 919 calculated states, most of them outside that fit, it misses the free energy's thermal part by 12% on average (about 13-fold in a rate at 280 °C), and by far more with bulky ligands, so it's shifted to match a like calculated state where there is one. Every site is taken to cover 0.2 nm², to match the calculated one, to ignore its neighbours and to trap each molecule that strikes it while it's empty. Desorption follows from that by detailed balance. “At once” marks a constant over kT/h, about 10¹³ s⁻¹, where this theory fails and no spread is given. A reaction's rate is how fast an unreacted site is converted for good, if that were its only reaction. A product can fall back until its by-product leaves, or until a further step uses it up, which is assumed to take a second. Only the time that a site spends unreacted is counted, so a rate can exceed that step's. The rate includes the wait for a molecule, so it can't exceed the collisions, and methods that all reach that limit may still differ on the barrier. Tunnelling, other conformers and a weakly bound molecule's free gliding are left out, so the spread isn't the whole error. These are single steps on an ideal face, and not rates of growth.", "celsius": [150, 250, 350, 450], "gas_pressure_Pa": 10, "log10_collisions_with_a_site_per_second": [4.2, 4.2, 4.1, 4.1], "the_whole_molecule": {"vibrations": "calculated", "entropy_of_adsorption_J_per_mol_K_at_250_C_and_1_bar": -154, "desorption": {"log10_rate_constant_per_second": {"r²SCAN+rVV10": [12.8, "at once", "at once", "at once"], "rev-vdW-DF2": ["at once", "at once", "at once", "at once"], "optB88-vdW": [11.3, 12.2, 12.8, "at once"], "HSE06-D3(BJ)": [10.6, 11.6, 12.3, 12.8], "ωB97M-V": [11.3, 12.2, 12.8, "at once"]}}, "log10_share_of_sites_taken_if_it_did_not_react": {"r²SCAN+rVV10": [-8.6, -9.3, -9.7, -10.0], "rev-vdW-DF2": [-8.8, -9.5, -9.9, -10.1], "optB88-vdW": [-7.1, -8.1, -8.7, -9.1], "HSE06-D3(BJ)": [-6.4, -7.5, -8.2, -8.7], "ωB97M-V": [-7.1, -8.0, -8.7, -9.1], "spread": [2.4, 2.0, 1.7, 1.4]}}, "reactions": [{"equation": "Si–H* + SnCl₄ → Si–Cl* + SnHCl₃", "vibrations": "calculated", "over_its_transition_state_from_the_bound_molecule": {"log10_prefactor_per_second_at_250_C": 12.3, "arrhenius_activation_energy_eV_at_250_C": {"r²SCAN+rVV10": 0.98, "rev-vdW-DF2": 0.86, "optB88-vdW": 0.89, "HSE06-D3(BJ)": 1.01}, "log10_rate_constant_per_second": {"r²SCAN+rVV10": [0.7, 2.9, 4.4, 5.5], "rev-vdW-DF2": [2.1, 4.0, 5.4, 6.3], "optB88-vdW": [1.8, 3.8, 5.2, 6.2], "HSE06-D3(BJ)": [0.3, 2.6, 4.2, 5.3], "spread": [1.8, 1.4, 1.2, 1.0]}}, "log10_reverse_rate_constant_per_second": {"r²SCAN+rVV10": [-0.9, 1.6, 3.3, 4.5], "rev-vdW-DF2": [0.1, 2.4, 4.0, 5.1], "optB88-vdW": [0.2, 2.5, 4.0, 5.1], "HSE06-D3(BJ)": [-1.5, 1.1, 2.9, 4.1], "spread": [1.7, 1.4, 1.1, 1.0]}, "desorption_of_its_by_product": {"log10_rate_constant_per_second": {"r²SCAN+rVV10": ["at once", "at once", "at once", "at once"], "rev-vdW-DF2": ["at once", "at once", "at once", "at once"], "optB88-vdW": ["at once", "at once", "at once", "at once"], "HSE06-D3(BJ)": [12.6, "at once", "at once", "at once"]}}, "log10_chance_that_a_colliding_molecule_reacts_before_it_leaves": {"r²SCAN+rVV10": [-12.1, -10.5, -9.4, -8.6], "rev-vdW-DF2": [-11.0, -9.6, -8.6, -7.9], "optB88-vdW": [-9.5, -8.4, -7.6, -7.0], "HSE06-D3(BJ)": [-10.2, -9.0, -8.1, -7.5], "spread": [2.6, 2.1, 1.8, 1.6]}, "log10_rate_per_site_per_second_if_it_were_the_only_reaction": {"r²SCAN+rVV10": [-7.9, -6.4, -5.3, -4.5], "rev-vdW-DF2": [-6.8, -5.4, -4.5, -3.8], "optB88-vdW": [-5.3, -4.3, -3.5, -3.0], "HSE06-D3(BJ)": [-6.0, -4.8, -4.0, -3.4], "spread": [2.6, 2.1, 1.8, 1.5]}}, {"equation": "Si–H* + SnCl₄ → Si–SnCl₃* + HCl", "note": "An approximate top stands in for its transition state, so its rate is rough.", "vibrations": "calculated", "over_its_transition_state_from_the_bound_molecule": {"log10_prefactor_per_second_at_250_C": 12.8, "log10_rate_constant_per_second": {"r²SCAN+rVV10": [-0.6, 1.9, 3.7, 4.9], "rev-vdW-DF2": [0.6, 2.9, 4.5, 5.7], "optB88-vdW": [0.2, 2.6, 4.3, 5.4], "HSE06-D3(BJ)": [-1.0, 1.6, 3.4, 4.7], "ωB97M-V": [-3.9, -0.7, 1.5, 3.0], "spread": [4.5, 3.6, 3.0, 2.7]}}, "log10_rate_per_site_per_second_if_it_were_the_only_reaction": {"r²SCAN+rVV10": [-9.2, -7.3, -6.0, -5.0], "rev-vdW-DF2": [-8.2, -6.5, -5.4, -4.5], "optB88-vdW": [-6.9, -5.4, -4.4, -3.7], "HSE06-D3(BJ)": [-7.4, -5.8, -4.8, -4.0], "ωB97M-V": [-11.0, -8.8, -7.2, -6.1], "spread": [4.1, 3.4, 2.8, 2.4]}}, {"equation": "SnCl₄ → SnCl₃* + Cl*, opening one of the face's Si–Si bonds", "vibrations": "calculated and estimated", "over_its_transition_state_from_the_bound_molecule": {"log10_prefactor_per_second_at_250_C": 12.3, "log10_rate_constant_per_second": {"r²SCAN+rVV10": [-3.5, -0.5, 1.6, 3.1], "rev-vdW-DF2": [-0.8, 1.7, 3.4, 4.7], "optB88-vdW": [-1.0, 1.6, 3.3, 4.5], "HSE06-D3(BJ)": [-2.7, 0.1, 2.1, 3.5], "ωB97M-V": [-5.0, -1.7, 0.6, 2.2], "spread": [4.2, 3.4, 2.8, 2.5]}}, "log10_rate_per_site_per_second_if_it_were_the_only_reaction": {"r²SCAN+rVV10": [-12.1, -9.7, -8.1, -7.2], "rev-vdW-DF2": [-9.6, -7.7, -6.5, -6.6], "optB88-vdW": [-8.1, -6.5, -5.4, -5.3], "HSE06-D3(BJ)": [-9.1, -7.3, -6.1, -5.4], "ωB97M-V": [-12.1, -9.7, -8.1, -6.9], "spread": [4.0, 3.2, 2.7, 1.9]}}, {"equation": "SnCl₄ → SnCl₃* + Cl*", "note": "An approximate top stands in for its transition state, so its rate is rough. By r²SCAN+rVV10 at 450 °C its product mostly falls back, so its rate rests on the assumed further step, and would be higher if that is quicker.", "vibrations": "calculated and estimated", "over_its_transition_state_from_the_bound_molecule": {"log10_prefactor_per_second_at_250_C": 12.8, "log10_rate_constant_per_second": {"r²SCAN+rVV10": [-3.1, -0.1, 2.0, 3.5], "rev-vdW-DF2": [-0.4, 2.1, 3.8, 5.1], "optB88-vdW": [-0.6, 2.0, 3.7, 5.0], "HSE06-D3(BJ)": [-2.4, 0.5, 2.5, 3.9], "spread": [2.7, 2.2, 1.8, 1.6]}}, "log10_rate_per_site_per_second_if_it_were_the_only_reaction": {"r²SCAN+rVV10": [-11.7, -9.3, -7.7, -7.2], "rev-vdW-DF2": [-9.2, -7.3, -6.3, -6.9], "optB88-vdW": [-7.7, -6.1, -5.1, -5.6], "HSE06-D3(BJ)": [-8.7, -6.9, -5.7, -5.5], "spread": [4.0, 3.2, 2.6, 1.7]}}]}, "run_times": ["placing of the adsorbate's starts, by geometry alone: 2 s on 4 vCPUs (Intel Xeon).", "relaxations with a learned potential, and not DFT, 2 runs (85 atoms): 1 to 15 s each on one shared H100.", "anneals by molecular dynamics, and relaxations with a learned potential, and not DFT, 5 runs (80 to 85 atoms): 20 to 71 s each on one shared H100.", "search for poses with the learned potential PET-MAD-S 1.6.0 and D3 (85 atoms): 868 s on 16 vCPUs (AMD EPYC).", "r²SCAN+rVV10 relaxation, with the learned potential PET-MAD choosing the steps, 19 runs (80 to 85 atoms): 30 to 355 s each on 16 vCPUs (AMD EPYC, Intel Xeon).", "r²SCAN+rVV10 single point, with a search for lower electronic states, 28 runs (80 to 85 atoms): 46 to 253 s each on 16 vCPUs (AMD EPYC, Intel Xeon).", "r²SCAN+rVV10 relaxation of a molecule in the DFT code, with the learned potential PET-MAD choosing the steps, 3 runs (2 to 5 atoms): 15 to 36 s each on 8 vCPUs (AMD EPYC, Intel Xeon).", "r²SCAN+rVV10 single point of a molecule in the DFT code, with a search for lower electronic states, 3 runs (2 to 5 atoms): 12 to 116 s each on 8 vCPUs (AMD EPYC, Intel Xeon).", "search for the step's paths with the learned potential PET-MAD and D3(BJ), 3 runs (85 atoms): 672 to 3,166 s each on 16 vCPUs (AMD EPYC).", "first guesses at the step's saddles with the learned potential PET-MAD and D3(BJ), 3 runs (85 atoms): 214 to 435 s each on 16 vCPUs (AMD EPYC).", "searches for saddles and their ends with a learned potential, and not DFT, 9 runs (85 atoms): 6 to 188 s each on one shared H100.", "turning groups about their bonds, with no energies, 3 runs: 3 s each on 4 vCPUs (AMD EPYC).", "checks of the proposed structures with the learned potential PET-MAD and D3(BJ), 3 runs (85 atoms): 102 to 266 s each on 8 vCPUs (AMD EPYC).", "r²SCAN+rVV10 search for saddles and their ends in the DFT code, with the learned potential PET-MAD choosing the steps, 4 runs (85 atoms): 455 to 2,749 s each on 32 vCPUs (AMD EPYC, Intel Xeon).", "r²SCAN+rVV10 search for saddles and their ends in the DFT code, with the learned potential PET-MAD choosing the steps, 2 runs (85 atoms): 1,145 to 1,179 s each on 16 vCPUs (Intel Xeon).", "rev-vdW-DF2 single point of a molecule in the DFT code, with a search for lower electronic states, 3 runs (2 to 5 atoms): 9 to 16 s each on 8 vCPUs (AMD EPYC).", "optB88-vdW single point of a molecule in the DFT code, with a search for lower electronic states, 3 runs (2 to 5 atoms): 10 to 17 s each on 8 vCPUs (AMD EPYC).", "HSE06-D3(BJ) single point of a molecule in the DFT code, with a search for lower electronic states, 3 runs (2 to 5 atoms): 10 to 21 s each on 8 vCPUs (AMD EPYC).", "ωB97M-V single point of a molecule in the DFT code, with a search for lower electronic states, 2 runs (2 to 5 atoms): 21 to 160 s each on 8 vCPUs (AMD EPYC, Intel Xeon).", "rev-vdW-DF2 single point, with a search for lower electronic states, 8 runs (80 to 85 atoms): 31 to 293 s each on 16 vCPUs (AMD EPYC, Intel Xeon).", "optB88-vdW single point, with a search for lower electronic states, 8 runs (80 to 85 atoms): 44 to 138 s each on 16 vCPUs (AMD EPYC, Intel Xeon).", "HSE06-D3(BJ) single point, with a search for lower electronic states (80 atoms): 17 s on one H200.", "ωB97M-V single point, with a search for lower electronic states (80 atoms): 43 s on one H200.", "rev-vdW-DF2 single points on 4 structures in the DFT code, with a search for lower electronic states, 2 runs (85 atoms): 299 to 652 s each on 16 vCPUs (AMD EPYC, Intel Xeon).", "optB88-vdW single points on 4 structures in the DFT code, with a search for lower electronic states, 2 runs (85 atoms): 213 to 465 s each on 16 vCPUs (AMD EPYC, Intel Xeon).", "HSE06-D3(BJ) single points on 4 structures in the DFT code, with a search for lower electronic states, 2 runs (85 atoms): 945 to 1,134 s each on 16 vCPUs (AMD EPYC).", "ωB97M-V single points on 4 structures in the DFT code, with a search for lower electronic states (85 atoms): 4,368 s on 16 vCPUs (AMD EPYC).", "search for the lowest product with the learned potential PET-MAD and D3(BJ) (85 atoms): 190 s on 16 vCPUs (AMD EPYC).", "r²SCAN+rVV10 search near a path's top in the DFT code, with the learned potential PET-MAD choosing the steps (85 atoms): 652 s on 16 vCPUs (Intel Xeon).", "HSE06-D3(BJ) single point, with a search for lower electronic states, 7 runs (83 to 85 atoms): 260 to 729 s each on 16 vCPUs (AMD EPYC, Intel Xeon).", "ωB97M-V single point, with a search for lower electronic states, 7 runs (83 to 85 atoms): 1,391 to 3,887 s each on 16 vCPUs (Intel Xeon).", "rev-vdW-DF2 single points on 3 structures in the DFT code, with a search for lower electronic states (85 atoms): 249 s on 16 vCPUs (Intel Xeon).", "optB88-vdW single points on 3 structures in the DFT code, with a search for lower electronic states (85 atoms): 505 s on 16 vCPUs (Intel Xeon).", "HSE06-D3(BJ) single points on 3 structures in the DFT code, with a search for lower electronic states (85 atoms): 2,251 s on 16 vCPUs (Intel Xeon).", "r²SCAN+rVV10 force constants by finite differences in the DFT code, 14 runs (80 to 85 atoms): 84 to 1,669 s each on 16 vCPUs (AMD EPYC, Intel Xeon).", "r²SCAN+rVV10 force constants by finite differences in the DFT code, 3 runs (2 to 5 atoms): 23 to 447 s each on 8 vCPUs (AMD EPYC, Intel Xeon).", "single points of a molecule or a capped cluster in HSE06-D3(BJ), ωB97M-V, r²SCAN+rVV10, in a triple-zeta basis, in the DFT code, 7 runs (5 to 19 atoms): 4 to 80 s each on 8 vCPUs (AMD EPYC, Intel Xeon).", "CCSD(T) of a molecule or a capped cluster in a triple-zeta basis, with MP2 in a quadruple-zeta one, in the DFT code, 3 runs (5 to 14 atoms): 26 to 54 s each on 8 vCPUs (AMD EPYC, Intel Xeon).", "CCSD(T) of a molecule or a capped cluster in a triple-zeta basis, with MP2 in a quadruple-zeta one, in the DFT code (5 atoms): 21 s on 16 vCPUs (Intel Xeon).", "CCSD(T) of a molecule or a capped cluster in a triple-zeta basis, with MP2 in a quadruple-zeta one, in the DFT code, 3 runs (19 atoms): 47 to 171 s each on 32 vCPUs (AMD EPYC, Intel Xeon)."]}